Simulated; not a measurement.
{"formula": "SrRuO3", "space_group": "Cm", "property": "orbital make-up of the electronic states", "method": {"name": "r²SCAN, with Löwdin's projections of the states", "program": "our DFT code", "known_error": "In our tests on 61 crystals, our DFT code and VASP agreed within 0.05 eV on a centre and 1 point on a share nine times in ten, but another choice of orbitals often changes a share by 10 to 60% of itself, and typically moves a centre by 0.1 eV, or by 0.3 for an early metal's d and 0.7 for a metal's p."}, "notes": ["Our DFT code projects the states on free atoms' orbitals, made orthogonal by Löwdin's method, and our own script averages over energy, so counts and shares are approximate.", "A shell's centre is the mean energy of the middle 80% of its filled states, over all its element's atoms, and its marks are the means around their 10% and 90% points. Its count includes its share of the bonds, so a formally empty shell has one too.", "What a shell has below the lowest energy that is counted, as in the 2s bands of N, O and F, is left out, so its count can be short.", "Energies are from the valence-band top, and states are counted down to −12 eV. A shell may have gaps between its marks, so its centre is a mean and needn't be a level. Weight in a distant band can pull a mark far out, and the centre too.", "The shares of the highest filled and the lowest empty state are means over any states that are degenerate with them. Those within 0.3 eV can differ, since a flatter band nearby can outweigh that state.", "The rest of the states lies in shells that aren't named, such as most elements' outer s, or in no orbital, as between the atoms. Most metals' empty p shells aren't projected on, so their neighbours' counts and shares take in part of that weight.", "The empty d shell of Sr is projected on for the shares, and not for the counts.", "The d shell of Sr is wide enough to take in part of the neighbours' states, so its weight in the filled states can be too high.", "The remaining notes are on the crystal's structure and ground state.", "r²SCAN can choose the wrong magnetic order, or give one to a crystal that really has none."], "caution": "The crystal's structure or ground state is in some doubt; see the notes after the results.", "structure": {"cell": {"a": 9.698, "b": 5.607, "c": 7.668, "beta": 113.41}, "sites": [["Sr", "2a", 0, 0, 0], ["Sr", "2a", 0.1979, 0, 0.6389], ["Sr", "2a", 0.42, 0, 0.2804], ["Ru", "2a", 0.5797, 0, 0.7977], ["Ru", "2a", 0.7222, 0, 0.1471], ["Ru", "2a", 0.8164, 0, 0.4994], ["O", "2a", 0.5025, 0, 0.004], ["O", "2a", 0.6497, 0, 0.5942], ["O", "2a", 0.9411, 0, 0.3426], ["O", "4b", 0.1999, 0.2475, 0.3148], ["O", "4b", 0.2358, 0.2629, 0.9587], ["O", "4b", 0.4316, 0.2573, 0.6811]], "relaxed_in": "r²SCAN", "starting_structure": "a calculated one from the Open Quantum Materials Database"}, "values": {"filled_shells": {"Ru 4d": {"electrons_per_atom": 6.0, "centre_eV": -4.19, "lower_mark_eV": -7.2, "upper_mark_eV": -0.6}, "O 2p": {"electrons_per_atom": 5.0, "centre_eV": -4.36, "lower_mark_eV": -6.8, "upper_mark_eV": -1.9}}, "shares_within_0.3_eV_of_the_valence_band_top_percent": {"Ru 4d": 63, "O 2p": 33, "Sr 4d": 2, "the rest": 2}, "shares_within_0.3_eV_of_the_conduction_band_bottom_percent": {"Ru 4d": 65, "O 2p": 31, "Sr 4d": 3, "the rest": 2}, "shares_of_the_highest_filled_state_percent": {"Ru 4d": 59, "O 2p": 37, "Sr 4d": 2, "the rest": 2}, "shares_of_the_lowest_empty_state_percent": {"Ru 4d": 68, "O 2p": 26, "Sr 4d": 4, "the rest": 2}}, "ground_state": {"method": "r²SCAN", "program": "our DFT code", "energy_above_hull_meV_per_atom": 51, "magnetic_order": "antiferromagnetic"}, "notes_on_the_results": {"notes": ["The remaining notes are on the crystal's structure and ground state.", "The crystal's relaxation began in space group R-3m with 15 atoms in the primitive cell, and didn't keep that symmetry.", "The crystal lies 51 meV per atom above another structure of this formula, one from the Materials Project in space group Pnma.", "Against the structure on which the magnetic orders were first compared, the lowest one's relaxation strains the crystal by up to 2.0% and shifts atoms by up to 0.52 Å.", "Without a U, the gap in r²SCAN of a compound with moments on an open d shell can be several times too narrow.", "The ground state leaves out spin–orbit coupling, which is strong on Ru, and can change or remove the moments, and with them the order and any gap."]}, "run_times": {"this_property": ["Our DFT code, r²SCAN single point with density of states, 2 runs (30 atoms, 80 k-points, 560-point k-mesh for the density of states, spin-polarised): 4.7 to 6.0 min each on 16 vCPUs (AMD EPYC).", "Of these, the runs added for the analysis of the shells (methods run: r²SCAN) used 95 vCPU-minutes.", "Of these, the runs added for the analysis of the band edges (methods run: r²SCAN) used 75 vCPU-minutes.", "A calculation may also rest on runs that weren't added for it."]}}